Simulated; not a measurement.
{"property": "core-level binding energies and their shifts (XPS)", "surface": "bare α-Al₂O₃(0001)", "species": "EtCOOH (propionic acid), adsorbed whole. 1 of its O is bonded to 1 Al of the surface.", "structure_from": "r²SCAN+rVV10 in our DFT code relaxed it, after a search with a learned potential. It's the lowest structure found in which the adsorbate stays whole, but the search also met a lower product of a reaction. In that functional it lies at -1.77 eV from the clean slab and the free adsorbate.", "series": ["Core levels after adsorption of the carboxylic acids, RCOOH, on bare α-Al₂O₃(0001), changing the group R", "Core levels after adsorption of ethyl compounds, EtX, on bare α-Al₂O₃(0001), changing the head group X", "Core levels after adsorption of EtCOOH on bare oxides, changing the oxide", "Core levels after adsorption of EtCOOH on α-Al₂O₃(0001), changing how the surface is ended"], "slab": "The slab was cut from the bulk crystal, with 4 Al–O₃–Al layers, of which the lowest is held. Its back is bare and relaxed. Here its cell has 56 Al, 86 O, 3 C and 6 H in all, on 1.37 nm², which makes 0.73 of the added species per nm².", "definition": "A binding energy is the energy that takes one electron out of that atom's core shell, with the other electrons relaxed and the nuclei held, as in the main line of an X-ray photoelectron spectrum (XPS). It counts from the clean face's vacuum level, with the substrate's own lines held where they are on the clean face, as spectra are aligned in practice. A measured spectrum counts from the sample's Fermi level, and so lies several eV lower, so it's the distances between the lines here, the substrate's included, that compare with one. A shift is this line less the other, so that a positive one is a higher binding energy. Its initial-state part is the change in the depth of the shell's Kohn–Sham level without a hole, and its final-state part is the rest, which is negative where the hole is better screened. Satellites, multiplets and vibrations are left out.", "method": "Plane-wave PAW DFT in VASP 6.6.1, in r²SCAN, HSE06 and PBEsol, all on that one structure, with a cutoff of 450 eV, real-space projectors, Gaussian smearing of 0.05 eV, the Γ point, and the Coulomb kernel cut off across the vacuum. The PAW files are Al_GW, O, C and H. Each energy is the difference of two self-consistent total energies, with and without the hole (ΔSCF). The hole is spherical and has no spin, and the rest of the core is frozen. The runs have no spin. The electron leaves the slab. Our own classical correction turns the thin slab, with a hole in every cell, into a thick solid with one hole. It treats the hole as a charge in a layered dielectric (after Komsa and Pasquarello, Phys. Rev. Lett. 110, 095505, 2013), whose permittivity is the slab's own answer to a field in r²SCAN. With a hole the bands' fillings are held, with few or no empty bands, so VASP's warnings of too few bands and of their order are expected. The energy is minimised until a step gains under 3 meV, or for at most 16 steps (twice, if those still gain over 30), in PBEsol from the ground state's orbitals, and then in each other functional from the last one's. That aims at the state which grows out of the ground state, though where the hole pulls an empty level down, electrons can drift into it. Charges are Bader's, from critic2, and count the hole's own. They're only a rough guide to a shift, since a hole makes its atom's basin swell, and the border between two atoms of one element moves easily. So a species' gain of Bader electrons overstates what the hole draws from the slab, most of all where its atom is bonded to the surface. A bond here is a distance within about 0.4 Å of the sum of two covalent radii.", "scale": "The calculation gives only differences, so each functional is made to match one measured line of each element, which no shift depends on: O 1s at 539.9 eV in H2O gas (as given by Ozaki et al., 2016); C 1s at 290.84 eV in CH4 gas (as given by Wang and Chong, 2025); Al 2p3/2 at 72.7 eV from the Fermi level in aluminium (as given by Preobrajenski et al., 2021), with HSE06 made to match r²SCAN on AlCl3 gas instead. ", "known_errors": "Our lab check was on OH, water and small molecules on oxides, half of them on TiO₂. r²SCAN missed 14 measured shifts between two lines of one element in one sample by 0.30 eV on average, or 11% of their mean size (HSE06 by 0.31 eV and PBEsol by 0.29 eV), and by 1.1 at most, and had the right sign in 14 of the 14 of 0.2 eV or more. It missed 4 distances between lines of unlike elements by 0.34 eV on average, or 0.16% (HSE06 by 0.26 eV and PBEsol by 0.53 eV), and by 0.5 at most. That met our own marks. The scale of Al is set in a metallic crystal, and carries over to other materials less well. On such scales r²SCAN's binding energies of gases were off from measurements by -0.1 to +0.1 eV for Sn, -1.2 to -0.3 eV for Ti, -1.1 to -0.3 eV for Cr, +0.3 to +0.4 eV for Fe and +0.2 to +0.9 eV for Co (at most 0.3%), and no other element was tested. A distance between such a line and another element's has that error too, and shifts between like compounds should be surer. On the molecules by which we chose the PAW files, r²SCAN's shifts differed on average from those of all-electron PySCF, whose whole core relaxes, by 0.03 eV for O (2%; 8 molecules; 0.05 eV in the final-state part alone), 0.05 eV for C (1%; 10 molecules; 0.03 eV in the final-state part alone) and 0.15 eV for Al (6%; 6 molecules; 0.09 eV in the final-state part alone). In tests on a few insulators and semiconductors, a line moved by 0.03 eV on average and 0.16 at most with the holes twice as far apart, at the same coverage (21 holes, in PBEsol); by 0.03 eV on average and 0.10 at most with a thicker slab (9 holes, in PBEsol); by 0.01 eV on average and 0.08 at most with a finer k-mesh (15 holes, in PBEsol); by 0.03 eV on average and 0.13 at most with a cutoff of 600 eV and exact projectors (9 holes, in r²SCAN). Between our thin slabs of one compound, the distance of the substrate's own lines from each other varies by up to about 0.4 eV (0.7 in SrTiO₃). No shift of a surface species from a free molecule was checked against measurements, and such a one also has the error of the face's vacuum level. The lines are for this coverage, and include the field of the species in the other cells. In three PBEsol tests outside metals, a quarter of the coverage moved a line by 0.14 to 0.37 eV, or 14 to 27% of the species' change to the vacuum level. A line also depends on its structure: bonds 0.02 Å shorter moved one molecule's Hf 4f by 0.22 eV.", "substrate": {"about": "Its own lines are of a hole on one atom near the clean slab's middle, which is only 3 Å under its outermost atoms, moved by their initial-state shifts to the mean of that element's atoms there.", "binding_energy_eV": {"Al 2p3/2": {"r²SCAN": 78.69, "HSE06": 78.57, "PBEsol": 78.47}, "O 1s": {"r²SCAN": 535.34, "HSE06": 535.24, "PBEsol": 535.46}}, "electronic_permittivity_in_the_slab's_middle_in_r²SCAN": 3.2, "change_of_the_vacuum_level_from_the_clean_face's_in_r²SCAN_eV": -0.84}, "lines": [{"line": "O 1s", "atom": "O1", "which_is": "O in EtCOOH, bonded to C, and to Al of the surface", "atoms_like_it_with_itself": 1, "bond_lengths_ang": {"C": [1.24], "surface Al": [1.87]}, "height_over_the_clean_face's_outermost_heavy_atom_ang": 2.2, "rerun": "So r²SCAN and HSE06 were run again from r²SCAN's own ground state, which stops sooner, with less of that transfer, and those are the values here. Where a transfer is real, the first value may be the better one. PBEsol's correction for the images takes the new dipole too. At first r²SCAN gave 539.24 eV.", "doubt": "Its energy was slow to settle, probably as electrons drifted into a level that the hole pulls down. So every functional's value may include some or all of that transfer, and a measured line may be split, or lie higher. ", "binding_energy_eV": {"r²SCAN": 539.41, "HSE06": 539.42, "PBEsol": 539.37}, "shifts": [{"from": "the substrate's own line", "eV": {"r²SCAN": 4.07, "HSE06": 4.18, "PBEsol": 3.91}, "initial-state_part_in_r²SCAN_eV": 3.27, "final-state_part_in_r²SCAN_eV": 0.8}, {"from": "free EtCOOH's O bonded to C", "eV": {"r²SCAN": 1.35, "HSE06": 1.36, "PBEsol": 1.24}, "initial-state_part_in_r²SCAN_eV": 2.4, "final-state_part_in_r²SCAN_eV": -1.05}], "in_r²SCAN": {"bader_charge_without_and_with_the_hole_e": [-1.31, -0.75], "species'_gain_of_bader_electrons_with_the_hole": 0.13, "correction_for_the_hole's_images_already_included_eV": 2.55}}, {"line": "C 1s", "atom": "C2", "which_is": "C in EtCOOH, bonded to 2 O and C", "atoms_like_it_with_itself": 1, "bond_lengths_ang": {"O": [1.24, 1.32], "C": [1.48]}, "height_over_the_clean_face's_outermost_heavy_atom_ang": 3.0, "binding_energy_eV": {"r²SCAN": null, "HSE06": null, "PBEsol": null}}, {"line": "O 1s", "atom": "O3", "which_is": "O in EtCOOH, bonded to H and C", "atoms_like_it_with_itself": 1, "bond_lengths_ang": {"H": [0.97], "C": [1.32]}, "height_over_the_clean_face's_outermost_heavy_atom_ang": 4.3, "rerun": "So r²SCAN and HSE06 were run again from r²SCAN's own ground state, which stops sooner, with less of that transfer, and those are the values here. Where a transfer is real, the first value may be the better one. PBEsol's correction for the images takes the new dipole too. At first r²SCAN gave 540.91 eV.", "doubt": "Its energy was slow to settle, probably as electrons drifted into a level that the hole pulls down. So every functional's value may include some or all of that transfer, and a measured line may be split, or lie higher. ", "binding_energy_eV": {"r²SCAN": 541.04, "HSE06": 541.11, "PBEsol": 540.93}, "shifts": [{"from": "the substrate's own line", "eV": {"r²SCAN": 5.7, "HSE06": 5.88, "PBEsol": 5.47}, "initial-state_part_in_r²SCAN_eV": 4.4, "final-state_part_in_r²SCAN_eV": 1.3}, {"from": "free EtCOOH's O bonded to H and C", "eV": {"r²SCAN": 1.03, "HSE06": 1.09, "PBEsol": 0.92}, "initial-state_part_in_r²SCAN_eV": 1.96, "final-state_part_in_r²SCAN_eV": -0.93}], "in_r²SCAN": {"bader_charge_without_and_with_the_hole_e": [-1.19, -0.73], "species'_gain_of_bader_electrons_with_the_hole": 0.19, "correction_for_the_hole's_images_already_included_eV": 2.69}}, {"line": "C 1s", "atom": "C4", "which_is": "C in EtCOOH, bonded to 2 H and 2 C", "atoms_like_it_with_itself": 1, "bond_lengths_ang": {"H": [1.09, 1.09], "C": [1.48, 1.54]}, "height_over_the_clean_face's_outermost_heavy_atom_ang": 2.8, "binding_energy_eV": {"r²SCAN": 291.27, "HSE06": 291.32, "PBEsol": 291.25}, "shifts": [{"from": "free EtCOOH's C bonded to 2 H and 2 C", "eV": {"r²SCAN": -0.16, "HSE06": -0.15, "PBEsol": -0.21}, "initial-state_part_in_r²SCAN_eV": 0.78, "final-state_part_in_r²SCAN_eV": -0.94}], "in_r²SCAN": {"bader_charge_without_and_with_the_hole_e": [0.03, -1.08], "species'_gain_of_bader_electrons_with_the_hole": 0.09, "correction_for_the_hole's_images_already_included_eV": 2.61}}, {"line": "C 1s", "atom": "C5", "which_is": "C in EtCOOH, bonded to 3 H and C", "atoms_like_it_with_itself": 1, "bond_lengths_ang": {"H": [1.09, 1.09, 1.09], "C": [1.54]}, "height_over_the_clean_face's_outermost_heavy_atom_ang": 2.9, "binding_energy_eV": {"r²SCAN": 290.83, "HSE06": 290.85, "PBEsol": 290.78}, "shifts": [{"from": "free EtCOOH's C bonded to 3 H and C", "eV": {"r²SCAN": -0.1, "HSE06": -0.1, "PBEsol": -0.17}, "initial-state_part_in_r²SCAN_eV": 1.03, "final-state_part_in_r²SCAN_eV": -1.13}], "in_r²SCAN": {"bader_charge_without_and_with_the_hole_e": [0.02, -1.08], "species'_gain_of_bader_electrons_with_the_hole": 0.08, "correction_for_the_hole's_images_already_included_eV": 2.61}}, {"line": "Al 2p3/2", "atom": "Al6", "which_is": "surface Al bonded to 3 O, and to O of the species", "atoms_like_it_with_itself": 1, "bond_lengths_ang": {"O": [1.71, 1.72, 1.72], "species O": [1.87]}, "height_over_the_clean_face's_outermost_heavy_atom_ang": 0.3, "binding_energy_eV": {"r²SCAN": 78.56, "HSE06": 78.5, "PBEsol": 78.47}, "shifts": [{"from": "the substrate's own line", "eV": {"r²SCAN": -0.13, "HSE06": -0.07, "PBEsol": -0.01}, "initial-state_part_in_r²SCAN_eV": -0.57, "final-state_part_in_r²SCAN_eV": 0.44}], "in_r²SCAN": {"bader_charge_without_and_with_the_hole_e": [2.48, 2.99], "correction_for_the_hole's_images_already_included_eV": 2.27}}], "agreement_of_the_functionals": {"shifts_whose_sign_they_agree_on": 6, "shifts_whose_sign_they_disagree_on": 0, "other_shifts_within_0.1_eV_of_zero_in_one_or_more": 1, "their_mean_span": "0.17 eV, or 10% of the shifts' mean size"}, "clean_face's_top_atoms'_binding_energies_in_r²SCAN_eV": ["Al bonded to 3 O, 0.0 Å deep: 79.04", "O bonded to 3 Al, 0.1 Å deep: 535.48", "Al bonded to 6 O, 1.0 Å deep: 78.19", "Al bonded to 6 O, 1.3 Å deep: 78.65"], "structure": {"about": "In Å, with z along the outward normal. The atoms with lines are numbered, and the rest of the species and the slab's nearest atoms follow.", "cell_ang": [[12.576, 0.0, 0.0], [-6.288, 10.891, 0.0], [0.0, 0.0, 22.0]], "atoms": ["O1 0.00 0.00 0.00", "C2 0.57 -0.71 0.83", "O3 0.23 -0.59 2.10", "C4 1.66 -1.68 0.57", "C5 3.02 -0.97 0.68", "Al6 0.01 0.05 -1.87", "H 3.80 -1.71 0.52", "H 3.10 -0.19 -0.08", "H 3.17 -0.52 1.66", "H 1.54 -2.08 -0.44", "H 1.59 -2.48 1.31", "H -0.46 0.09 2.16", "O -0.26 1.67 -2.36", "O 1.55 -0.54 -2.36", "O -1.26 -1.00 -2.36", "O 0.63 -2.96 -2.33", "O 4.21 0.15 -2.35", "O 3.19 -2.58 -2.33", "Al 4.50 -1.51 -2.31", "Al -1.77 2.09 -3.20", "Al 2.68 0.56 -3.21", "Al -0.88 -2.52 -3.20", "Al 1.79 -2.01 -3.49", "O -2.90 1.00 -2.33", "O 2.30 2.08 -2.33", "O -1.52 0.67 -4.51", "O 1.32 1.04 -4.51", "O 0.22 -1.60 -4.51", "Al 0.90 2.61 -3.48", "Al -2.66 -0.47 -3.48", "Al 0.90 -4.63 -2.33", "Al 0.01 0.04 -5.35"]}, "run_times": ["the ground state of a slab in VASP, in PBEsol and then r²SCAN and then HSE06, with its answer to a field (151 atoms): 1,616 s on 16 vCPUs (AMD EPYC).", "a core hole of a slab in VASP, in PBEsol and then r²SCAN and then HSE06, 6 runs (151 atoms): 1,076 to 1,839 s each on 16 vCPUs (AMD EPYC, Intel Xeon).", "a core hole of a slab in VASP, in r²SCAN and then HSE06, 2 runs (151 atoms): 1,072 to 1,107 s each on 16 vCPUs (AMD EPYC)."]}